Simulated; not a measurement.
{"formula": "Ba2MgWO6", "space_group": "Fm-3m", "property": "relaxed structure and ground state", "method": {"name": "PBE", "program": "dft", "in_general": "The crystal is relaxed with density functional theory in a plane-wave PAW code, using PBE, a GGA functional, with spin. DFT starts from a learned potential's guess (PET-MAD or PET-OMat) where that lies near the starting structure, and from the starting structure too where the guess goes far. A few collinear magnetic orders are tried wherever a moment survives, and the relaxation keeps the starting symmetry unless such an order lowers it. All this is at 0 K, for perfectly ordered crystals, without zero-point energy, spin–orbit coupling, a Hubbard U or long-range dispersion forces."}, "values": {"volume_Å3_per_atom": 13.66, "density_g_per_cm3": 7.04, "formation_energy_eV_per_atom": -2.741, "band_gap_eV": 2.9, "least_direct_gap_eV": 2.95, "magnetic_order": "none"}, "structure": {"cell": {"a": 8.174}, "sites": [["Ba", "8c", 0.25, 0.25, 0.25], ["Mg", "4a", 0, 0, 0], ["W", "4b", 0.5, 0.5, 0.5], ["O", "24e", 0.262, 0, 0]], "relaxed_in": "PBE", "starting_structure": "a measured one from the Crystallography Open Database", "before_relaxation": {"space_group": "Fm-3m", "cell": {"a": 8.108}, "sites": [["Ba", "8c", 0.25, 0.25, 0.25], ["Mg", "4a", 0, 0, 0], ["W", "4b", 0.5, 0.5, 0.5], ["O", "24e", 0.262, 0, 0]]}}, "measured": ["Measured at an unlisted temperature: a = 8.108 Å (Day et al., Journal of Solid State Chemistry, 2011; COD 1563080). The relaxed volume is 2.5% larger. In the measured cell, the relaxed fractional coordinates put every atom within 0.01 Å of its measured place."], "notes_on_the_results": {"notes": ["Relaxed Ba₂MgWO₆: space group Fm-3m, 10 atoms in the primitive cell, 13.66 Å³ per atom, 7.04 g/cm³", "Neighbours: Ba has 12 O at 2.89 Å [BaO₁₂ cuboctahedron]. Mg has 6 O at 2.14 Å [MgO₆ octahedron]. W has 6 O at 1.95 Å [WO₆ octahedron]. O has 1 W at 1.95 Å, 1 Mg at 2.14 Å and 4 Ba at 2.89 Å. The shortest Ba–Mg distance is 3.54 Å and Ba–W 3.54 Å.", "Formation energy: −2.741 eV per atom, from bcc Ba (space group Im-3m), hcp Mg (space group P6_3/mmc), bcc W (space group Im-3m) and O₂ molecules.", "Magnetism: no moments survive from a start with parallel spins.", "Band gap (PBE): 2.90 eV, indirect, from Γ to X. The least direct gap is 2.95 eV, at X."]}, "run_times": {"this_calculation": ["PBE single point, 2 runs (10 atoms): 3 s (7×7×7 k-mesh) and 5 s (4×4×4 k-mesh, spin-polarised) on 4 vCPUs (Intel Xeon).", "PBE relaxation (10 atoms, 4×4×4 k-mesh, 5 steps): 10 s on 4 vCPUs (Intel Xeon).", "PBE single point with band energies, 3 runs (10 atoms, 4×4×4 k-mesh): from 2 s (bands at 12 k-points) to 3 s (bands at 33 k-points) on 4 vCPUs (Intel Xeon), summing to 7 s.", "Together these used 1.7 vCPU-minutes."]}}